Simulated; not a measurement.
{"formula": "Ba3MnS5", "space_group": "I4/mcm", "property": "band gap", "method": {"name": "HSE06, without phonons or spin–orbit coupling", "program": "dft", "known_error": "In our tests on 44 magnetic insulators of 3d metals, HSE06 missed the measured gap, mostly an edge of absorption, by 0.7 eV on average, and was usually too wide."}, "notes": ["HSE06 can hold up moments and open a false gap in a compound that is really a metal, as many with one d electron or a mixed valence are.", "Coordinates of k are in the reciprocal axes of the conventional cell.", "The remaining notes are on the crystal's structure and ground state.", "r²SCAN+rVV10 can choose the wrong magnetic order, or give one to a crystal that really has none."], "structure": {"cell": {"a": 8.316, "c": 13.889}, "sites": [["Ba", "4a", 0, 0, 0.25], ["Ba", "8h", 0.1626, 0.6626, 0], ["Mn", "4b", 0, 0.5, 0.25], ["S", "4c", 0, 0, 0], ["S", "16l", 0.1412, 0.6412, 0.3505]], "relaxed_in": "r²SCAN+rVV10", "starting_structure": "a calculated one from the Open Quantum Materials Database"}, "values": {"band_gap_eV": 0.96, "gap_type": "indirect", "valence_top_at": "zone-boundary point k = (0, 0, 1)", "conduction_bottom_at": "zone-boundary point k = (0.5, 0.5, 0)", "least_direct_gap_eV": 1.04, "least_direct_gap_at": "zone-boundary point k = (0, 0, 1)"}, "ground_state": {"method": "r²SCAN+rVV10", "program": "dft", "energy_above_hull_meV_per_atom": 51, "band_gap_eV": 0.43, "magnetic_order": "antiferromagnetic"}, "run_times": {"this_property": ["HSE06 single point with band energies (18 atoms, 16 k-points, bands at 4 k-points, spin-polarised): 95 s on 16 vCPUs (AMD EPYC).", "PBEsol+U single point, 4 runs (18 atoms, 2×2×2 k-mesh, spin-polarised): 15 to 20 s each on 4 vCPUs (AMD EPYC), summing to 70 s.", "PBEsol+U search for the lowest filling of the orbitals (18 atoms, 2×2×2 k-mesh, spin-polarised, light settings): 13 s on 4 vCPUs (AMD EPYC).", "HSE06 single point with band energies (18 atoms, 16 k-points, bands at 4 k-points, spin-polarised): 5.7 min on 16 vCPUs (AMD EPYC).", "Together these used 2.0 vCPU-hours."]}}